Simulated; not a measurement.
{"formula": "NbTe5", "space_group": "Cmcm", "property": "magnetic moments under pressure", "method": {"name": "r²SCAN+rVV10, from cells of slightly less and more volume with the shape and atoms relaxed, at 0 K", "program": "dft", "known_error": "In our tests of r²SCAN on three strongly magnetic metals, the net moment's fall with pressure was within 12% of the measured one in two of them, but three times too small in YFe₂, and in 29 crystals whose d ln m/d ln V was 1 or more, another meta-GGA found no magnetic order in half, and typically differed by a factor of two in the rest."}, "notes": ["Its molecules, chains or layers are only weakly bound to one another, so the modulus, and any slope per GPa, is rough.", "The values leave out spin–orbit coupling."], "caution": "Some of these results are doubtful; see the notes after them.", "structure": {"cell": {"a": 3.86, "b": 14.528, "c": 13.798}, "sites": [["Nb", "4c", 0, 0.1969, 0.25], ["Te", "4c", 0, 0.8435, 0.25], ["Te", "8f", 0, 0.2949, 0.0678], ["Te", "8f", 0, 0.421, 0.6522]], "relaxed_in": "r²SCAN+rVV10", "starting_structure": "a calculated one from the Open Quantum Materials Database"}, "values": {"log_moment_slope_with_log_volume": 3.99, "hydrostatic_bulk_modulus_GPa": 20.1}, "ground_state": {"method": "r²SCAN+rVV10", "program": "dft", "energy_above_hull_meV_per_atom": 62, "magnetic_order": "antiferromagnetic"}, "notes_on_the_results": {"notes": ["With 2% less and more volume (steps of 0.02 in ln V), and the shape and atoms relaxed, in the same magnetic order, the pressure changes by +0.43 and −0.38 GPa, which is a bulk modulus of 20.1 GPa. Each 1% of volume changes a by 0.23%, b by 0.64% and c by 0.12%.", "The integral of the spin density's size, which is 0.13 μB per atom, changes by −9.16% when squeezed and by +6.80% when stretched, so d ln m/d ln V is 3.99.", "Its elastic constants give a hydrostatic bulk modulus of 19.0 GPa instead, so the modulus and any slopes are rough.", "The remaining notes are on the crystal's structure and ground state.", "Only some starts reach its moments, and DFT often gives such a metal moments that the real one lacks, so this one's may not be real."]}, "run_times": {"this_property": ["r²SCAN+rVV10 relaxation in a fixed cell, 7 runs (24 atoms, 126 k-points, spin-polarised): from 1.9 min (3 steps) to 3.6 min (6 steps) on 16 vCPUs (AMD EPYC), summing to 20 min."]}}